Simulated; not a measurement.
{"material": "amorphous SiO₂/largely crystalline HfO₂ with an oxide layer of 50% Ac and 50% Sn", "family": "dipole layers between amorphous silica and largely crystalline hafnia", "design": {"dopant": "Ac", "codopant": "Sn", "share": 50}, "added_cations_1e14_per_cm2": {"Ac": 3.63, "Sn": 3.63}, "method": "Learned potentials made this structure. NEP89 quenched the two films, and PET-MAD relaxed them, and then, with every mass set to 25 u, melted the middle of the stack at 5000 K, held it at 3200 K for 4.5 ps, cooled it to 1400 K in 9 ps and then to 100 K, and relaxed it. r²SCAN at 500 eV (PAW, Γ point, dipole correction) then relaxed it for up to 12 steps, towards 0.12 eV/Å. Atoms tagged 0 stayed where the potentials put them, and those tagged 2 moved as one body. The undoped stacks' and crystalline oxides' values were calculated beforehand in the DFT code, with the same PAW files. A threshold shift is the vacuum step of a blank, which is the same stack with a layer of HfO₂, less this stack's.", "check_against_measurements": "This method missed its check: for six elements, differences between mean shifts were 0.32 V off, where 0.25 was allowed and predicting no change gives 0.44. That supports a large change's direction, and not its size. The other quantities are unchecked. No measured shift was compared for Ac. No measured shift was compared for Sn.", "limits": "There is no silicon channel, gate metal or fixed charge, and the layer was put at the interface by hand. The potentials have no explicit long-range electrostatics. PET-MAD's energies favour large dipoles more than r²SCAN's do, so it probably exaggerates differences between layers. The slab's free faces can set its gap. The melt's height is fixed by an assumed volume for each oxide, which the added thickness mostly repeats.", "note": "This is one small glass. Its step scatters from glass to glass by 0.6 to 1.2 V, depending on the layer, so only the mean of many is a prediction. A state's shares are as the DFT code divides it among the atoms, and another division would give other shares.", "zero_of_the_shifts": "The blank only adds HfO₂ to HfO₂, which should shift nothing, yet its vacuum step lies 0.26 ± 0.05 V from that of the stack with no layer, for an unknown cause. So the zero of these shifts is unsure by about that much, and those from the blank were mostly more negative than the measured ones.", "threshold_shift_of_all_cells_V": {"mean": -0.503, "standard_error": 0.077, "cells": 111, "mean_from_the_stack_with_no_layer": -0.244}, "r2SCAN": {"vacuum_step_hafnia_less_silica_eV": -0.787, "slab_gap_eV": 2.237, "highest_filled_state_shares": {"O": 0.95, "Si": 0.0, "Hf": 0.05, "Ac": 0.0, "Sn": 0.0}, "lowest_empty_state_shares": {"O": 0.53, "Si": 0.07, "Hf": 0.0, "Ac": 0.02, "Sn": 0.38}, "threshold_shift_V": -0.164, "largest_force_left_eV_per_angstrom": 0.817, "dopants": {"Ac": {"effective_coordination_number": 6.09, "oxygen_bond_angstrom": 2.558, "share_of_its_oxygens_on_Si": 0.64, "share_of_its_oxygens_on_Hf": 0.44}, "Sn": {"effective_coordination_number": 5.24, "oxygen_bond_angstrom": 2.057, "share_of_its_oxygens_on_Si": 0.37, "share_of_its_oxygens_on_Hf": 0.53}}, "Si_O_Si_bridges": 39, "oxygens_on_one_Si": 18, "O_O_bonds": 0}, "structure_from_the_learned_potentials": {"cell_angstrom": [10.5, 10.5, 30.0], "elements": "O O O O Si O O Si O O O Si O O Si O O Si O O O O O O O O O O Si O Si O Si O O Si O Si O O O O Si O Si O O Si O O Si Si Si O O Si O O O O O Si Si O Si Si O Si Si Si O O O O O O O O O O Hf Hf Hf Hf Hf O Hf O O Hf Hf O O O O O O O O Hf O O O Hf Hf O Hf O O Hf Hf O Hf O O Hf O O O O O O Hf O O Hf Hf Hf O O Hf Hf Hf O Hf O O O O O O O O O O O O O Ac O O Sn O Sn Ac O O Sn O Sn O Ac Ac O O O", "tags": "0100001010110000100011001011011001110111011010101010100011111110001101102121212122212111221212222211221212211112222121111221121121112222111112211111111111111111111111", "positions_angstrom": [[1.927, 1.31, 7.835], [7.95, 3.216, 14.613], [3.949, 4.829, 6.064], [0.362, 1.265, 5.714], [1.901, 1.433, 6.202], [4.692, 8.739, 5.58], [7.544, 6.12, 12.344], [2.369, 4.428, 6.194], [1.384, 3.909, 11.928], [0.579, 6.617, 7.638], [2.316, 7.364, 11.156], [6.048, 5.45, 12.016], [9.398, 4.539, 7.415], [5.057, 4.369, 8.264], [8.849, 8.543, 6.259], [2.846, 0.21, 5.688], [7.672, 9.837, 12.762], [0.757, 1.27, 8.951], [10.086, 7.746, 5.538], [2.122, 8.178, 6.059], [0.061, 2.258, 14.941], [10.123, 6.741, 12.012], [7.41, 8.107, 5.626], [7.438, 3.297, 8.64], [5.14, 2.55, 9.939], [5.612, 6.641, 6.873], [4.636, 7.988, 9.792], [4.174, 8.869, 12.33], [5.364, 5.053, 6.834], [9.26, 4.324, 11.321], [1.09, 7.773, 16.155], [6.166, 9.104, 7.698], [8.04, 3.655, 7.163], [2.455, 0.68, 18.791], [8.459, 6.699, 9.966], [9.059, 8.143, 9.437], [9.86, 1.13, 8.147], [8.222, 0.06, 11.395], [4.644, 1.289, 12.136], [0.461, 2.651, 9.802], [2.357, 2.89, 5.64], [8.353, 9.383, 10.224], [7.884, 0.464, 16.724], [6.804, 4.389, 6.352], [0.288, 3.925, 10.784], [1.598, 4.3, 7.649], [4.607, 2.711, 20.0], [5.981, 8.136, 6.39], [9.546, 0.869, 11.727], [1.528, 5.65, 5.439], [5.452, 1.199, 10.749], [9.491, 1.085, 6.56], [6.046, 3.734, 9.373], [8.904, 10.156, 6.108], [3.611, 9.394, 7.886], [0.962, 7.053, 6.12], [5.617, 4.469, 13.233], [0.133, 8.096, 9.816], [0.389, 5.193, 9.738], [1.198, 0.172, 10.011], [6.364, 4.716, 10.606], [9.221, 2.878, 15.523], [3.942, 7.713, 11.268], [8.875, 8.168, 7.834], [4.966, 9.235, 8.777], [0.256, 5.11, 8.153], [4.739, 6.375, 11.806], [8.847, 5.898, 11.338], [3.306, 9.262, 6.286], [0.754, 7.802, 11.277], [5.125, 10.496, 9.736], [8.444, 2.309, 6.34], [2.554, 6.451, 24.499], [6.124, 7.49, 20.231], [2.55, 1.202, 24.502], [7.45, 5.674, 15.862], [6.052, 8.891, 24.558], [9.584, 0.21, 21.026], [4.299, 1.241, 22.548], [7.452, 2.547, 19.799], [9.552, 5.08, 23.028], [4.302, 2.494, 24.132], [0.803, 7.743, 24.129], [6.222, 4.004, 15.161], [7.801, 7.744, 24.129], [7.615, 5.289, 18.814], [6.123, 8.931, 18.855], [3.462, 2.98, 17.484], [7.801, 1.244, 22.547], [0.802, 2.493, 24.13], [0.871, 4.706, 20.077], [2.552, 8.891, 24.561], [7.365, 7.787, 17.57], [0.804, 3.965, 22.741], [0.798, 1.242, 22.546], [2.552, 3.642, 24.559], [9.551, 6.448, 24.5], [7.799, 6.493, 22.545], [6.019, 10.423, 20.758], [3.115, 5.007, 16.934], [6.05, 6.45, 24.499], [9.552, 3.639, 24.553], [9.643, 6.924, 18.919], [2.554, 10.33, 23.033], [8.869, 5.761, 17.291], [6.052, 1.201, 24.502], [6.052, 5.08, 23.028], [2.292, 6.743, 16.345], [9.659, 4.116, 16.545], [8.063, 6.634, 20.312], [6.039, 3.89, 19.217], [7.802, 9.216, 22.742], [6.052, 10.33, 23.032], [9.552, 8.888, 24.553], [6.052, 3.642, 24.556], [4.333, 6.489, 20.318], [4.3, 6.491, 22.542], [2.373, 3.979, 15.393], [10.307, 0.096, 18.675], [5.953, 5.141, 20.888], [4.854, 5.539, 15.832], [4.302, 3.964, 22.742], [4.302, 7.742, 24.13], [8.855, 9.754, 16.236], [2.584, 5.355, 20.856], [7.802, 2.494, 24.13], [7.834, 0.757, 20.305], [4.185, 0.888, 20.268], [4.302, 9.214, 22.743], [8.192, 8.733, 19.823], [9.412, 8.879, 18.116], [0.852, 0.817, 20.261], [9.554, 10.329, 23.03], [0.806, 9.216, 22.743], [2.552, 5.079, 23.029], [7.801, 3.966, 22.74], [4.951, 0.252, 18.432], [1.398, 4.812, 18.201], [4.483, 5.424, 18.645], [3.917, 8.409, 19.433], [0.766, 2.736, 19.873], [9.552, 1.197, 24.502], [0.801, 6.49, 22.545], [6.127, 3.242, 17.195], [1.272, 8.821, 17.442], [8.72, 1.826, 16.716], [0.466, 9.05, 12.253], [3.372, 0.313, 16.186], [3.102, 3.207, 13.314], [7.055, 1.113, 10.986], [2.525, 0.003, 21.036], [6.034, 7.15, 16.108], [9.565, 5.236, 20.892], [4.814, 1.661, 16.801], [9.144, 8.382, 14.038], [4.902, 8.479, 17.108], [7.597, 0.014, 18.3], [3.178, 9.506, 17.785], [0.897, 8.484, 14.764], [1.031, 0.538, 12.012], [6.444, 0.539, 16.012], [1.238, 2.219, 17.059], [5.428, 10.126, 13.795], [6.598, 8.159, 14.565], [4.903, 2.458, 14.914], [10.0, 7.269, 16.45]]}, "structure_after_r2SCAN": {"cell_angstrom": [10.5, 10.5, 30.0], "elements": "O O O O Si O O Si O O O Si O O Si O O Si O O O O O O O O O O Si O Si O Si O O Si O Si O O O O Si O Si O O Si O O Si Si Si O O Si O O O O O Si Si O Si Si O Si Si Si O O O O O O O O O O Hf Hf Hf Hf Hf O Hf O O Hf Hf O O O O O O O O Hf O O O Hf Hf O Hf O O Hf Hf O Hf O O Hf O O O O O O Hf O O Hf Hf Hf O O Hf Hf Hf O Hf O O O O O O O O O O O O O Ac O O Sn O Sn Ac O O Sn O Sn O Ac Ac O O O", "tags": "0100001010110000100011001011011001110111011010101010100011111110001101102121212122212111221212222211221212211112222121111221121121112222111112211111111111111111111111", "positions_angstrom": [[1.927, 1.31, 7.835], [8.453, 2.685, 14.194], [3.949, 4.829, 6.064], [0.362, 1.265, 5.714], [1.901, 1.433, 6.202], [4.692, 8.739, 5.58], [7.743, 6.23, 12.207], [2.369, 4.428, 6.194], [1.24, 3.123, 11.864], [0.579, 6.617, 7.638], [2.4, 7.515, 11.114], [6.261, 5.514, 11.934], [9.398, 4.539, 7.415], [5.057, 4.369, 8.264], [8.849, 8.543, 6.259], [2.846, 0.21, 5.688], [8.165, 9.658, 12.856], [0.757, 1.27, 8.951], [10.086, 7.746, 5.538], [2.122, 8.178, 6.059], [0.413, 1.466, 14.093], [10.322, 6.909, 11.876], [7.41, 8.107, 5.626], [7.438, 3.297, 8.64], [5.325, 2.634, 10.232], [5.612, 6.641, 6.873], [4.746, 7.974, 9.782], [4.32, 8.896, 12.234], [5.364, 5.053, 6.834], [9.416, 4.395, 11.429], [1.679, 7.153, 15.705], [6.166, 9.104, 7.698], [8.04, 3.655, 7.163], [3.07, 0.141, 18.497], [8.694, 6.684, 9.843], [9.119, 8.214, 9.409], [9.86, 1.13, 8.147], [8.116, -0.081, 11.433], [4.228, 1.229, 12.054], [0.317, 2.738, 9.54], [2.357, 2.89, 5.64], [8.228, 9.341, 10.199], [8.516, -0.014, 16.558], [6.804, 4.389, 6.352], [0.288, 3.802, 10.715], [1.598, 4.3, 7.649], [5.276, 2.122, 19.734], [5.981, 8.136, 6.39], [9.214, 1.113, 11.362], [1.528, 5.65, 5.439], [5.236, 1.122, 10.825], [9.491, 1.085, 6.56], [6.079, 3.777, 9.384], [8.904, 10.156, 6.108], [3.611, 9.394, 7.886], [0.962, 7.053, 6.12], [6.042, 4.366, 13.059], [0.186, 8.414, 9.831], [0.504, 5.151, 9.774], [1.289, 0.482, 10.241], [6.484, 4.915, 10.45], [9.761, 2.293, 14.996], [4.05, 7.706, 11.25], [8.875, 8.168, 7.834], [4.966, 9.235, 8.777], [0.256, 5.11, 8.153], [4.837, 6.342, 11.843], [9.071, 5.987, 11.249], [3.306, 9.262, 6.286], [0.893, 8.118, 11.276], [5.017, 10.62, 9.595], [8.444, 2.309, 6.34], [3.119, 5.866, 24.206], [6.688, 6.92, 19.923], [3.115, 0.617, 24.209], [8.069, 5.199, 15.577], [6.617, 8.306, 24.265], [10.111, -0.309, 20.693], [4.864, 0.656, 22.255], [8.113, 2.157, 19.512], [10.118, 4.495, 22.735], [4.867, 1.91, 23.839], [1.368, 7.158, 23.836], [6.78, 3.545, 14.884], [8.366, 7.159, 23.836], [8.204, 4.74, 18.403], [6.751, 8.419, 18.636], [4.04, 2.452, 17.301], [8.366, 0.659, 22.254], [1.367, 1.908, 23.837], [1.416, 4.103, 19.823], [3.118, 8.307, 24.268], [7.933, 7.324, 17.277], [1.369, 3.38, 22.448], [1.363, 0.658, 22.253], [3.117, 3.058, 24.266], [10.116, 5.863, 24.207], [8.364, 5.909, 22.252], [6.608, 9.873, 20.481], [3.617, 4.429, 16.756], [6.615, 5.865, 24.206], [10.117, 3.054, 24.26], [10.25, 6.259, 18.611], [3.119, 9.745, 22.74], [9.578, 5.105, 16.943], [6.617, 0.616, 24.209], [6.617, 4.495, 22.736], [2.791, 6.014, 15.854], [10.37, 3.526, 15.894], [8.614, 5.999, 19.999], [6.611, 3.394, 18.929], [8.367, 8.632, 22.449], [6.617, 9.745, 22.739], [10.118, 8.303, 24.26], [6.618, 3.057, 24.263], [4.873, 5.989, 20.06], [4.865, 5.906, 22.25], [2.802, 3.298, 15.227], [11.051, -0.651, 18.386], [6.578, 4.605, 20.58], [5.384, 4.975, 15.64], [4.867, 3.38, 22.449], [4.867, 7.157, 23.837], [9.451, 9.246, 16.097], [3.142, 4.768, 20.552], [8.367, 1.91, 23.837], [8.362, 0.391, 20.129], [4.771, 0.32, 20.007], [4.867, 8.63, 22.45], [8.794, 8.069, 19.543], [10.002, 8.229, 17.899], [1.427, 0.212, 19.988], [10.119, 9.745, 22.737], [1.371, 8.631, 22.45], [3.117, 4.495, 22.736], [8.366, 3.381, 22.448], [5.56, -0.278, 18.165], [1.863, 4.26, 17.915], [4.999, 4.9, 18.388], [4.445, 7.884, 19.235], [1.347, 2.128, 19.526], [10.117, 0.613, 24.209], [1.366, 5.906, 22.252], [6.746, 2.765, 16.897], [2.021, 8.227, 16.927], [9.448, 1.281, 16.266], [0.625, 9.391, 12.284], [4.031, -0.185, 15.919], [3.605, 3.332, 13.15], [6.66, 0.631, 11.429], [3.098, -0.58, 20.743], [6.546, 6.607, 15.913], [10.106, 4.608, 20.602], [5.411, 1.201, 16.596], [9.401, 7.922, 14.032], [5.461, 7.914, 16.945], [8.271, -0.404, 18.143], [3.795, 8.961, 17.523], [1.389, 7.738, 14.272], [0.544, 0.948, 12.047], [7.079, 0.116, 15.855], [1.858, 1.561, 16.805], [5.729, 9.827, 13.782], [6.862, 7.713, 14.382], [5.456, 2.06, 14.645], [10.584, 6.727, 16.184]]}, "run_times": ["melt and quench of 2 cells with the learned potential PET-MAD, 64 runs (166 atoms): 2,729 to 7,114 s each on 4 vCPUs (AMD EPYC, Intel Xeon).", "r²SCAN relaxation, 127 runs (166 atoms): 375 to 3,554 s each on 16 vCPUs (AMD EPYC, Intel Xeon).", "HSE06 single point, 3 runs (166 atoms): 745 to 1,917 s each on 16 vCPUs (AMD EPYC, Intel Xeon)."]}